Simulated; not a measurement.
{"formula": "AuGeS", "space_group": "Pca2_1", "property": "orbital make-up of the electronic states", "method": {"name": "r²SCAN, with Löwdin's projections of the states", "program": "our DFT code", "known_error": "In our tests on 61 crystals, our DFT code and VASP agreed within 0.05 eV on a centre and 1 point on a share nine times in ten, but another choice of orbitals often changes a share by 10 to 60% of itself, and typically moves a centre by 0.1 eV, or by 0.3 for an early metal's d and 0.7 for a metal's p."}, "notes": ["Our DFT code projects the states on free atoms' orbitals, made orthogonal by Löwdin's method, and our own script averages over energy, so counts and shares are approximate.", "A shell's centre is the mean energy of the middle 80% of its filled states, over all its element's atoms, and its marks are the means around their 10% and 90% points. Its count includes its share of the bonds, so a formally empty shell has one too.", "Energies are from the Fermi level, and states are counted down to −12 eV, or −17 for Ge 4s, Ge 4p and S 3p. A shell may have gaps between its marks, so its centre is a mean and needn't be a level. Weight in a distant band can pull a mark far out, and the centre too.", "Densities of states are of both spins, and are converged to about 5%, except beside narrow peaks and in dips. Those at the Fermi level are averaged over about 0.1 eV, so beside a steep edge they take in its tail.", "The rest of the states lies in shells that aren't named, such as most elements' outer s, or in no orbital, as between the atoms. Most metals' empty p shells aren't projected on, so their neighbours' counts and shares take in part of that weight.", "These states are calculated without spin–orbit coupling, which would split Au 5d."], "structure": {"cell": {"a": 6.076, "b": 6.112, "c": 6.367}, "sites": [["Au", "4a", 0.0065, 0.2452, 0], ["Ge", "4a", 0.1055, 0.1373, 0.3847], ["S", "4a", 0.1136, 0.6398, 0.0866]], "relaxed_in": "r²SCAN", "starting_structure": "a calculated one from the Alexandria database"}, "values": {"filled_shells": {"Au 5d": {"electrons_per_atom": 9.4, "centre_eV": -5.17, "lower_mark_eV": -6.5, "upper_mark_eV": -3.5}, "Ge 4s": {"electrons_per_atom": 1.7, "centre_eV": -8.26, "lower_mark_eV": -11.9, "upper_mark_eV": -1.9}, "Ge 4p": {"electrons_per_atom": 2.4, "centre_eV": -4.21, "lower_mark_eV": null, "upper_mark_eV": -1.2}, "S 3p": {"electrons_per_atom": 4.6, "centre_eV": -3.76, "lower_mark_eV": -7.0, "upper_mark_eV": -1.2}}, "states_at_the_fermi_level_per_eV_per_atom": 0.29, "mean_states_per_eV_per_atom_in_ranges_from_the_fermi_level": {"−1.5 to 0 eV": 0.28, "−0.3 to 0 eV": 0.47, "0 to 0.3 eV": 0.22, "0 to 1.5 eV": 0.24}, "shares_at_the_fermi_level_percent": {"S 3p": 32, "Ge 4p": 25, "Au 5d": 20, "Ge 4s": 14, "the rest": 8}, "states_at_the_fermi_level_per_eV_per_atom_of_its_element": {"Au 5d": 0.18, "Ge 4s": 0.12, "Ge 4p": 0.22, "S 3p": 0.28}}, "ground_state": {"method": "r²SCAN", "program": "our DFT code", "energy_above_hull_meV_per_atom": 67, "magnetic_order": "none"}, "notes_on_the_results": {"notes": ["Part of Ge 4p lies far down, among the s bands, which pull its lower mark down to −9.4 eV, so that isn't given as a value.", "Within 1.5 eV of the Fermi level the density of states, per eV and atom and averaged over about 0.1 eV, is highest (0.58) at −0.25 eV. It stays above half of that from −0.62 to −0.03 eV. Within 1.5 eV of the Fermi level it is lowest (0.030) at −1.05 eV."]}, "run_times": {"this_property": ["Our DFT code, r²SCAN single point with density of states (12 atoms, 6×6×6 k-mesh, 11×11×11 k-mesh for the density of states): 56 s on 16 vCPUs (AMD EPYC)."]}}